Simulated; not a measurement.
{"formula": "ZnScVO4", "space_group": "C2/m", "property": "relaxed structure and formation energy", "method": {"name": "r²SCAN+U (U = 1 eV on V)", "program": "dft", "known_error": "On oxides and halides with a U in our tests, it missed measured formation enthalpies by 0.03 eV per atom and volumes by 1% on average. Its competing phases and elements may have used any of our builds. Put on one zero, their energies agreed within 0.13 meV per atom in nine of ten, but about one magnetic run in fifty ended in another state."}, "notes": ["A learned potential took the relaxation's first steps, and DFT finished it. No distortion of lower symmetry was looked for, except any that an order of spins or orbitals brings, so the crystal may be unstable against one.", "The hull is built from a list of measured and predicted phases of these elements, in the same method. Most of those were relaxed by a learned potential and then loosely by DFT, which in a few left the potential's cell as it was.", "The energies of the metals with a U, and of O₂, F₂ and Cl₂, each have a shift that is fitted to measured formation enthalpies.", "A label such as Sc1 counts that element's sites, in the structure's order.", "Our list of phases has no other structure of this formula, so none was compared.", "Its gap is called direct or indirect in the zone of the magnetic cell, which is twice as large as the crystal's primitive cell and folds its bands.", "In our tests on oxides, the gap in r²SCAN with a U missed measured ones by 0.5 eV on average, and was about as often too wide as too narrow.", "r²SCAN+U can choose the wrong magnetic order, or give one to a crystal that really has none.", "With a U, an order of the d orbitals can distort a crystal far more than it really does."], "caution": "Some of these results are doubtful; see the notes after them.", "values": {"formation_energy_eV_per_atom": -2.793, "energy_above_hull_meV_per_atom": 30, "band_gap_eV": 1.2, "gap_is_direct": false, "least_direct_gap_eV": 1.46, "density_g_per_cm3": 4.76, "volume_Å3_per_atom": 11.23, "magnetic_order": "antiferromagnetic", "kind_of_order_is_decided_in_this_method": true, "net_moment_μB_per_formula_unit": 0.0, "dimensions_of_bonding": 3, "is_polar": false, "nearest_neighbours_Å": {"Zn–O": 1.98, "V–O": 2.0, "Sc–O": 2.09}, "neighbours": {"Zn": "4 O (2 at 1.98, 1 at 1.99 and 1 at 2.02 Å) [ZnO₄ tetrahedron, angles 105 to 112°]", "Sc1 and Sc2": "6 O at 2.09 to 2.10 Å [ScO₆ octahedron, angles 83 to 97°]", "V": "6 O (2 at 2.00, 2 at 2.04 and 2 at 2.07 Å) [VO₆ octahedron, angles 87 to 93°]", "O1 and O2": "1 Zn at 1.99 to 2.02 Å, 2 V at 2.04 to 2.07 Å and 1 Sc at 2.09 to 2.10 Å", "O3": "1 Zn at 1.98 Å, 1 V at 2.00 Å and 2 Sc at 2.09 and 2.10 Å"}, "shortest_distances_of_other_pairs_Å": {"V–V": 2.99, "Sc–V": 3.02, "Sc–Sc": 3.08, "Zn–Sc": 3.52, "Zn–V": 3.53, "Zn–Zn": 3.67}, "lowest_mixture_of_other_formulas": [{"formula": "ZnV2O4", "space_group": "I4_1/a", "share_of_atoms": 0.5, "formation_energy_eV_per_atom": -2.34, "structure_is_from": "the Materials Project"}, {"formula": "Sc2O3", "space_group": "Ia-3", "share_of_atoms": 0.357, "formation_energy_eV_per_atom": -3.946, "structure_is_from": "the Materials Project"}, {"formula": "ZnO", "space_group": "P6_3mc", "share_of_atoms": 0.143, "formation_energy_eV_per_atom": -1.71, "structure_is_from": "the Materials Project"}], "energy_above_that_mixture_meV_per_atom": 30}, "structure": {"cell": {"a": 10.495, "b": 5.975, "c": 6.16, "beta": 125.52}, "sites": [["Zn", "4i", 0.3753, 0, 0.6229], ["Sc", "2a", 0, 0, 0], ["Sc", "2c", 0, 0, 0.5], ["V", "4e", 0.25, 0.25, 0], ["O", "4i", 0.2441, 0, 0.2268], ["O", "4i", 0.2455, 0, 0.7694], ["O", "8j", 0.0157, 0.2362, 0.7647]], "relaxed_in": "r²SCAN+U (U = 1 eV on V)", "before_relaxation": {"source": "a calculated one from the Alexandria database", "space_group": "Imma", "cell": {"a": 6.137, "b": 6.214, "c": 8.621}, "sites": [["Zn", "4e", 0, 0.25, 0.6235], ["Sc", "4a", 0, 0, 0], ["V", "4c", 0.25, 0.25, 0.25], ["O", "8h", 0, 0.022, 0.2444], ["O", "8i", 0.2336, 0.25, 0.0142]]}}, "notes_on_the_results": {"notes": ["The crystal's structure is within 0.1 Å of space group Imma.", "The crystal's relaxation began in space group Imma with 14 atoms in the primitive cell, and didn't keep that symmetry.", "Through its 4 O, Zn shares corners with 6 Sc and 6 V. Through its 6 O, each Sc shares edges with 2 Sc and 4 V, and corners with 6 Zn. Through its 6 O, V shares edges with 4 Sc and 2 V, and corners with 6 Zn.", "The formation energy is relative to hcp Zn, hcp Sc (ferromagnetic in r²SCAN, unlike the real metal; the moments lower that metal by about 40 meV per Sc atom), V's fitted energy and O₂'s fitted energy.", "Occupations of the d shells' natural orbitals, out of 1 for each spin, with U = 1 eV on V: V, majority 0.98, 0.97, 0.26, 0.23, 0.13 and minority 0.23, 0.21, 0.10, 0.08 × 2.", "The electrons with a U may settle in several states, and this is the lowest that a search found in this cell. The orbitals with a U have less symmetry than the starting structure, and the atoms were free to follow."]}, "run_times": {"relaxation_and_ground_state": ["The learned potential PET-OMat, first guess at the structure, which DFT may not use (14 atoms): 9 s on 4 vCPUs (Intel Xeon).", "r²SCAN+U single point, 10 runs: from 7 s (14 atoms, 4×4×4 k-mesh, light settings) to 26 s (28 atoms, 24 k-points, spin-polarised, light settings) on 4 vCPUs (AMD EPYC), summing to 3.0 min.", "r²SCAN+U single point, 9 runs (28 atoms, spin-polarised): from 13 s (36 k-points, light settings) to 48 s (144 k-points) on 16 vCPUs (AMD EPYC), summing to 3.4 min.", "r²SCAN+U search for the lowest filling of the orbitals, 3 runs (spin-polarised, light settings): from 22 s (28 atoms, 15 k-points) to 3.1 min (14 atoms, 16 k-points) on 4 vCPUs (AMD EPYC), summing to 4.6 min.", "r²SCAN+U relaxation, 8 runs (spin-polarised): from 13 s (14 atoms, 4×4×4 k-mesh, 3 steps) to 64 s (28 atoms, 144 k-points, 4 steps) on 16 vCPUs (AMD EPYC), summing to 4.2 min.", "r²SCAN+U single point with band energies, 2 runs (28 atoms, 144 k-points, spin-polarised): 31 s (bands at 10 k-points) and 54 s (bands at 77 k-points) on 16 vCPUs (AMD EPYC).", "Together these used 2.9 vCPU-hours."]}}